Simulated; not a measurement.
{"formula": "SrLa2Mg", "space_group": "Immm", "property": "relaxed structure and formation energy", "method": {"name": "r²SCAN", "program": "dft", "known_error": "On alloys and other crystals with few anions or none in our tests, it missed measured formation enthalpies by 0.05 eV per atom and volumes by 1.5% on average. Its competing phases and elements may have used any of our builds. Put on one zero, their energies agreed within 0.13 meV per atom in nine of ten, but about one magnetic run in fifty ended in another state."}, "notes": ["A learned potential took the relaxation's first steps, and DFT finished it. No distortion of lower symmetry was looked for, except any that an order of spins or orbitals brings, so the crystal may be unstable against one.", "The hull is built from a list of measured and predicted phases of these elements, in the same method. Most of those were relaxed by a learned potential and then loosely by DFT, which in a few left the potential's cell as it was.", "The states at the Fermi level are averaged over about 0.1 eV.", "The formation energy is relative to fcc Sr (ferromagnetic in r²SCAN, unlike the real metal; the moments lower that metal by about 8 meV per Sr atom), double hcp La and hcp Mg.", "Our list of phases has no other structure of this formula, so none was compared."], "values": {"formation_energy_eV_per_atom": 0.017, "energy_above_hull_meV_per_atom": 86, "cohesive_energy_eV_per_atom": 2.83, "band_gap_eV": 0.0, "states_at_fermi_level_per_eV_per_atom": 1.07, "unenhanced_sommerfeld_coefficient_mJ_per_K2_per_mol_of_atoms": 2.52, "density_g_per_cm3": 4.32, "volume_Å3_per_atom": 37.45, "magnetic_order": "none", "dimensions_of_bonding": 3, "is_polar": false, "nearest_neighbours_Å": {"La–Mg": 3.43, "Sr–Mg": 3.54}, "neighbours": {"Sr": "4 Mg at 3.54 Å, 2 Sr at 3.92 Å and 8 La (4 at 4.08 and 4 at 4.15 Å)", "La": "2 Mg at 3.43 Å, 6 La (4 at 3.64 and 2 at 3.92 Å) and 4 Sr (2 at 4.08 and 2 at 4.15 Å)", "Mg": "4 La at 3.43 Å and 4 Sr at 3.54 Å"}, "shortest_distances_of_other_pairs_Å": {"Mg–Mg": 3.92}, "energy_above_that_mixture_meV_per_atom": 86}, "structure": {"cell": {"a": 3.924, "b": 5.896, "c": 12.948}, "sites": [["Sr", "2a", 0, 0, 0], ["La", "4j", 0.5, 0, 0.2825], ["Mg", "2c", 0.5, 0.5, 0]], "relaxed_in": "r²SCAN", "before_relaxation": {"source": "a calculated one from the Alexandria database", "space_group": "Immm", "cell": {"a": 3.852, "b": 5.946, "c": 12.907}, "sites": [["Sr", "2a", 0, 0, 0], ["La", "4j", 0.5, 0, 0.2817], ["Mg", "2c", 0.5, 0.5, 0]]}}, "notes_on_the_results": {"notes": ["No lower state came from starting with parallel or opposed spins. The first, coarse run had moments, which died in the relaxation."]}, "run_times": {"relaxation_and_ground_state": ["The learned potential PET-MAD, first guess at the structure, which DFT may not use (4 atoms): 13 s on 4 vCPUs (AMD EPYC).", "r²SCAN single point, 12 runs: from 7 s (4 atoms, 240 k-points, light settings) to 48 s (8 atoms, 120 k-points, spin-polarised, light settings) on 4 vCPUs (Intel Xeon), summing to 4.7 min.", "r²SCAN single point, 4 runs (8 atoms, 120 k-points, spin-polarised, light settings): 14 to 21 s each on 16 vCPUs (Intel Xeon), summing to 70 s.", "r²SCAN relaxation, 3 runs (4 atoms): from 20 s (320 k-points, spin-polarised, 8 steps) to 24 s (320 k-points, spin-polarised, 7 steps) on 16 vCPUs (Intel Xeon), summing to 65 s.", "r²SCAN single point with band energies (4 atoms, 320 k-points, bands at 249 k-points): 19 s on 4 vCPUs (Intel Xeon).", "Together these used 57 vCPU-minutes."]}}